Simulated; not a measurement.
{"formula": "BiGaSe3", "space_group": "Ama2", "property": "Seebeck coefficient against doping and temperature", "of": {"carriers": "holes"}, "method": {"name": "Boltzmann equation at a constant relaxation time, on r²SCAN's bands with spin–orbit coupling and without rVV10", "program": "The DFT code and BoltzTraP2 26.3.1", "known_error": "In our only tests with gaps over 1 eV in r²SCAN, on three oxides and TiCoSb, whose gaps reach 2.2 eV, it fell short of all 14 measured coefficients, typically by a third. Our checks add no k-points between the lines that a note describes, so a value can occasionally be off by several times what they show, above all where many bands cross near an edge, as in a supercell."}, "notes": ["Each mass is that of one parabolic band with as many holes and the same conductivity or Seebeck coefficient.", "The values without an axis are for grains of all orientations side by side.", "While one sign of carrier conducts, the coefficient depends on how the relaxation time changes with energy, and not on its length. The second set of values has scattering in proportion to the density of states, which in doped crystals missed measurements by more, nearly always falling short, and sometimes had the wrong sign.", "The highest power factor is sought among the dopings of 10¹⁷ to 10²¹ per cm³ that give the coefficient the carriers' own sign, and leave the Fermi level within 0.5 eV of the gap.", "Doping only moves the Fermi level in the static crystal's bands, which is crude at 10²¹ per cm³. Phonon drag and polarons are left out, and whether the crystal can be so doped or so heated isn't calculated.", "The remaining notes are on the crystal's structure and ground state.", "Without spin–orbit coupling, the gap in r²SCAN+rVV10 of a compound of Pb, Bi or Po can be far wider than the real one, as it is in PbTe and Bi₂Te₃.", "With spin–orbit coupling a gap in r²SCAN+rVV10 is usually too narrow, so it needn't be nearer the real one than the gap without."], "caution": "Some of these results are doubtful; see the notes after them.", "values": {"net_doping_per_cm3": [1e+18, 1e+19, 1e+20, 1e+21], "seebeck_coefficient_microvolt_per_K": {"300 K": [579, 384, 213, 79], "600 K": [698, 500, 306, 126], "900 K": [721, 548, 351, 161]}, "seebeck_coefficient_with_scattering_by_density_of_states_microvolt_per_K": {"300 K": [468, 272, 102, 52], "600 K": [603, 406, 218, 91], "900 K": [544, 480, 288, 125]}, "seebeck_coefficient_by_axis_microvolt_per_K": {"a": {"300 K": [580, 386, 215, 82], "600 K": [702, 504, 311, 133], "900 K": [737, 554, 357, 168]}, "b": {"300 K": [570, 375, 202, 59], "600 K": [676, 478, 284, 101], "900 K": [660, 524, 327, 138]}, "c": {"300 K": [586, 392, 225, 89], "600 K": [705, 507, 312, 124], "900 K": [719, 543, 346, 148]}}, "conductivity_over_relaxation_time_1e18_per_ohm_m_s": {"300 K": [0.024, 0.24, 2.2, 17], "600 K": [0.018, 0.18, 1.8, 15], "900 K": [0.015, 0.15, 1.5, 13]}, "conductivity_over_relaxation_time_by_axis_1e18_per_ohm_m_s": {"a": {"300 K": [0.047, 0.47, 4.4, 34], "600 K": [0.037, 0.36, 3.6, 31], "900 K": [0.032, 0.31, 3.1, 28]}, "b": {"300 K": [0.016, 0.16, 1.4, 9.4], "600 K": [0.011, 0.1, 1.0, 7.4], "900 K": [0.0082, 0.079, 0.77, 6.2]}, "c": {"300 K": [0.009, 0.089, 0.84, 7.5], "600 K": [0.0074, 0.074, 0.72, 6.4], "900 K": [0.0063, 0.062, 0.61, 5.4]}}, "undoped_seebeck_coefficient_microvolt_per_K": {"600 K": -448, "900 K": -238}, "undoped_seebeck_coefficient_with_scattering_by_density_of_states_microvolt_per_K": {"600 K": -948, "900 K": -604}, "undoped_seebeck_coefficient_by_axis_microvolt_per_K": {"a": {"600 K": -146, "900 K": -30}, "b": {"600 K": -826, "900 K": -538}, "c": {"600 K": -348, "900 K": -220}}, "undoped_conductivity_over_relaxation_time_1e18_per_ohm_m_s": {"600 K": 3.9e-05, "900 K": 0.0038}, "undoped_conductivity_over_relaxation_time_by_axis_1e18_per_ohm_m_s": {"a": {"600 K": 5.5e-05, "900 K": 0.0058}, "b": {"600 K": 4.8e-05, "900 K": 0.0041}, "c": {"600 K": 1.4e-05, "900 K": 0.0015}}, "undoped_carriers_of_each_sign_per_cm3": {"600 K": 620000000000000.0, "900 K": 8.4e+16}, "fermi_level_below_the_valence_band_top_eV": {"300 K": [-0.1, -0.04, 0.03, 0.14], "600 K": [-0.28, -0.16, -0.04, 0.12], "900 K": [-0.48, -0.3, -0.12, 0.09]}, "conductivity_mass_in_electron_masses": {"300 K": [1.2, 1.2, 1.3, 1.7], "600 K": [1.6, 1.6, 1.6, 1.9], "900 K": [1.9, 1.9, 1.9, 2.1]}, "seebeck_mass_in_electron_masses": {"300 K": [1.9, 2.0, 2.3, 2.7], "600 K": [2.4, 2.4, 2.5, 2.4], "900 K": [2.4, 2.4, 2.4, 2.3]}, "highest_power_factor_over_relaxation_time_1e10_W_per_m_K2_s": {"300 K": 14, "600 K": 26, "900 K": 35}, "doping_at_that_power_factor_per_cm3": {"300 K": 4e+20, "600 K": 6e+20, "900 K": 8e+20}, "seebeck_coefficient_at_that_power_factor_microvolt_per_K": {"300 K": 129, "600 K": 170, "900 K": 176}, "gap_of_these_bands_eV": 1.22}, "structure": {"cell": {"a": 4.016, "b": 22.262, "c": 6.473}, "sites": [["Bi", "4b", 0.25, 0.162, 0], ["Ga", "4b", 0.25, 0.3841, 0.0516], ["Se", "4b", 0.25, 0.0681, 0.7096], ["Se", "4b", 0.25, 0.2865, 0.2119], ["Se", "4b", 0.25, 0.4114, 0.6987]], "relaxed_in": "r²SCAN+rVV10", "starting_structure": "a calculated one from the Alexandria database"}, "ground_state": {"method": "r²SCAN+rVV10", "program": "dft", "energy_above_hull_meV_per_atom": 35, "magnetic_order": "none"}, "notes_on_the_results": {"notes": ["The undoped crystal's own electrons and holes change the coefficient by 10 μV/K or more up to 10¹⁸ per cm³ at 900 K, and the second set's often at heavier doping and lower temperature too. Those values hang on the gap, and on giving electrons and holes the same relaxation time. r²SCAN usually makes a gap too narrow. HSE06 gives these bands a gap of 1.48 eV.", "The bands have a gap of 1.22 eV, against a gap of 1.57 eV without spin–orbit coupling.", "Within 0.3 eV of their top, the valence bands have maxima at a point near k = (0.17, 0, 0) (2 valleys, in one spin–orbit branch), at a point near k = (0.16, 0, 0) (2 valleys, in one spin–orbit branch, 0.07 eV lower), at the zone-boundary point k = (0, 1, 0) (one valley, 0.09 eV lower), at a point near k = (0.12, 1, 0.27) (4 valleys, in one spin–orbit branch, 0.25 eV lower) and further off at other points. Here k is in the reciprocal axes of the conventional cell. Valleys with a barrier of under 15 meV between them count as one. Where the coupling parts the spins, a valley that is named for a point may lie beside it. Where two bands cross, the interpolation can make the crossing look like a valley.", "The sums count the calculated bands' states within 1.2 eV of the band edges, with BoltzTraP2's limit on the Fermi function's argument (fd._FD_XMAX) set to 60. For the second set, our script finds the mean squared velocity at each energy in bins of 0.005 meV, on up to eight randomly shifted k-meshes.", "BoltzTraP2 interpolated the bands from 1,022 k-points that symmetry leaves distinct, and misses further points near the edges by about 1 meV. The crystal's lattice planes lie up to 11.1 Å apart, so each k-point near a band edge was put on a line of 16 across the zone, at right angles to those planes. As a check, the sums were repeated with lines of half as many, and with a Fourier series that is smoother from one line to the next, each time with other random shifts. That changes the given tables of Seebeck coefficients and conductivities by 2% or less, with a coefficient's size taken as at least 86 μV/K and at most 500.", "The undoped values hang on the gap, and the coefficient above all on the assumption that electrons and holes have the same relaxation time. At 600 and 900 K they hold only for a perfect crystal, since a real one's defects can outnumber so few carriers. At 300 K so few carriers cross the gap that they aren't given."]}, "run_times": {"this_property": ["r²SCAN single point, 2 runs (10 atoms): 14 s (36 k-points) and 51 s (144 k-points) on 4 vCPUs (Intel Xeon).", "r²SCAN single point with band energies, 2 runs (10 atoms, 36 k-points): 14 s (bands at 11 k-points) and 25 s (bands at 62 k-points) on 4 vCPUs.", "r²SCAN+SOC single point with band energies, 3 runs (10 atoms, 36 k-points): from 34 s (bands at 39 k-points) to 66 s (bands at 151 k-points) on 16 vCPUs (Intel Xeon), summing to 2.5 min.", "r²SCAN+SOC single point with band energies (10 atoms, 36 k-points, bands at 10 k-points): 45 s on 4 vCPUs (Intel Xeon 6975P-C).", "r²SCAN+SOC single point with band energies, 4 runs (10 atoms, 36 k-points): from 2.2 min (bands at 199 k-points) to 5.0 min (bands at 200 k-points) on 16 vCPUs (Intel Xeon), summing to 15 min.", "BoltzTraP2, band interpolation and Boltzmann transport, 3 runs (10 atoms, 24 bands): from 34 s to 59 s (both of those: 1,022 irreducible k-points) on 4 vCPUs (Intel Xeon), summing to 2.2 min.", "BoltzTraP2, band interpolation and search for valleys (10 atoms, 24 bands, 231 irreducible k-points): 10 s on 4 vCPUs (AMD EPYC).", "Together these used 4.9 vCPU-hours."]}}